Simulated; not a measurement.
{"fragment": "H2O", "formula": "H2O", "face": "Rh(100)", "about": "Part of a network of reactions for the thermal atomic layer deposition of Rh on itself. The slab was cut from the crystal at rev-vdW-DF2's lattice (a = 3.811 Å), and is 7.6 Å thick, with its lowest 60% of atoms held. In rev-vdW-DF2 its surface energy is 14% above that of the lowest face that was tried, (111). In rev-vdW-DF2's tests of this slab with Cl, CO and an adatom, a finer k-mesh than the energies' moved an energy of adsorption by up to 0.01 eV (0.6%), a wider cell (where the site was the same) by 0.007 eV (0.4%), and more held layers by 0.02 eV (1.1%), where the percentages are of those energies' mean size.", "method": "Plane-wave PAW DFT. rev-vdW-DF2 made the structures and vibrations, from starts that learned potentials proposed, and r²SCAN+rVV10, optB88-vdW and RPBE are single points on those structures. optB88-vdW is close kin to rev-vdW-DF2, so their agreement shows little, and RPBE has no dispersion, so it binds large fragments too weakly. A star marks what is adsorbed. Each fragment is alone in its cell on a clean face, where a film that grows is crowded and rough. Energies are electronic, with no zero-point energy unless they say so. The slab is Rh80, with its lowest 48 atoms held, in a cell of 1.16 nm² by 22.5 Å, with a dipole correction. Its k-mesh is 2×2 shifted for structures and 3×3 for energies, which are extrapolated from a Gaussian smearing of 0.2 eV. Each energy had a search for lower electronic states. rev-vdW-DF2's also tested for a magnet, and the other methods have spin only where it found one. Free molecules and solids were relaxed in rev-vdW-DF2 too, in cells and meshes of their own, and each method has one cutoff for them and the slab. Atoms count as bonded within 1.22 times the sum of their covalent radii plus 0.1 Å, and hollows of different stacking aren't told apart. Wavenumbers are with the slab held still, so by the reduced mass the stretch of a bond to one of its atoms is too low, by up to about half where that atom is much the lighter.", "search": "The learned potential PET-MAD relaxed 32 starts, which were made by docking it at random sites. It then tried 16 changes to the lowest. Another learned potential relaxed 96 more starts. DFT relaxed 5 of the proposed structures.", "known_errors": ["Against 9 binding energies of H, O and small molecules on Ru, Rh and Ir, derived from measurements, the mean absolute error was 0.33 eV (29% of the mean size) in rev-vdW-DF2, 0.49 (43%) in r²SCAN+rVV10, 0.33 (29%) in optB88-vdW and 0.29 (25%) in RPBE. In rev-vdW-DF2, all of them were too strong. RPBE's error is mostly that of NH₃ and two alkanes, which it binds too weakly or not at all. In rev-vdW-DF2, 7 differences between them of over 0.2 eV (0.61 on average) were 25% off, and 100% had the right sign. So rev-vdW-DF2 missed our pass mark (0.2 eV and 25%, with differences under 50% off and 85% right in sign). Trends between faces are barely tested. No measured case had a halogen, a precursor or a large ligand, or was on Mo or a compound.", "A random 75 early fragments were searched again, about three times as hard and from another seed. In rev-vdW-DF2 that found a state over 0.1 eV lower (3% of a mean formation energy) in 6 of them, by at most 0.8 eV. The larger ones among them had had about 50 to 65 starts on PET-MAD, where later ones have 112."], "adsorption_energy_eV": {"reaction": "H2O(g) → H2O*", "rev-vdW-DF2": -0.52, "r²SCAN+rVV10": -0.65, "optB88-vdW": -0.53, "RPBE": -0.12, "range": "0.53 eV, 116% of their mean size (0.13 eV without RPBE)", "signs": "agree"}, "desorption": {"about": "Whole, by detailed balance with an ideal gas, assuming that every collision sticks with no barrier, on 15 sites a nm². It may react sooner. The adsorbate's atoms vibrate harmonically on a rigid slab, with imaginary modes and those under 50 cm⁻¹ raised to that, which understates the entropy of what is loosely bound.", "°C": [200, 300, 400], "rev-vdW-DF2_zero_point_change_on_adsorbing_eV": 0.07, "free_energy_of_adsorption_at_10_Pa_eV": {"rev-vdW-DF2": [0.51, 0.71, 0.91], "r²SCAN+rVV10": [0.37, 0.57, 0.77], "optB88-vdW": [0.5, 0.7, 0.89], "RPBE": [0.91, 1.11, 1.31]}, "log10_rate_constant_per_s": {"rev-vdW-DF2": [9.7, 10.5, 11.0], "r²SCAN+rVV10": [8.3, 9.3, 10.0], "optB88-vdW": [9.6, 10.4, 10.9], "RPBE": [14.0, 14.0, 14.0], "range": [5.7, 4.7, 4.0], "range_without_RPBE": [1.4, 1.2, 1.0]}}, "in_rev-vdW-DF2": {"bonded": "O to 1 Rh", "bonds_to_the_slab_Å": {"O1–Rh(s)": [2.28]}, "own_bonds_Å": {"O1–H2": 0.98, "O1–H3": 0.98}, "bader_charge_e": 0.06, "bader_charges_e": {"O1": -1.08, "H2": 0.57, "H3": 0.57}, "work_function_eV": {"clean": 5.37, "with_it": 4.97}, "d_band_centre_of_the_bonded_atoms_when_clean_eV": -1.7, "largest_move_of_a_slab_atom_Å": 0.08, "wavenumbers_cm-1": "59 67 78 223 493 518 1548 3541 3635", "structure_Å": "O1 0.00 0.00 2.34; H2 -0.79 0.56 2.48; H3 0.77 0.59 2.47; Rh(s) 0.00 -0.31 0.08"}, "run_times": ["a search for a fragment's poses with the learned potential PET-MAD (83 atoms): 210 s on 16 vCPUs (Intel Xeon).", "relaxations with a learned potential, and not DFT (83 atoms): 8 s on one shared H100.", "rev-vdW-DF2 relaxation of a slab, 6 runs (80 to 83 atoms): 67 to 403 s each on 16 vCPUs (AMD EPYC, Intel Xeon).", "rev-vdW-DF2 single point on a slab, with a search for lower electronic states, 3 runs (80 to 83 atoms): 26 to 531 s each on 16 vCPUs (AMD EPYC).", "r²SCAN+rVV10 single point on a slab, with a search for lower electronic states, 2 runs (80 to 83 atoms): 148 to 309 s each on 16 vCPUs (AMD EPYC, Intel Xeon).", "optB88-vdW single point on a slab, with a search for lower electronic states, 2 runs (80 to 83 atoms): 71 to 98 s each on 16 vCPUs (Intel Xeon).", "RPBE single point on a slab, with a search for lower electronic states, 2 runs (80 to 83 atoms): 41 to 76 s each on 16 vCPUs (AMD EPYC, Intel Xeon).", "rev-vdW-DF2 force constants of an adsorbate by finite differences in the DFT code (83 atoms): 268 s on 16 vCPUs (AMD EPYC)."]}